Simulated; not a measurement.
{"formula": "AgOF2", "space_group": "C2", "property": "orbital make-up of the electronic states", "method": {"name": "r²SCAN+rVV10, with Löwdin's projections of the states", "program": "our DFT code", "known_error": "In our tests on 61 crystals, our DFT code and VASP agreed within 0.05 eV on a centre and 1 point on a share nine times in ten, but another choice of orbitals often changes a share by 10 to 60% of itself, and typically moves a centre by 0.1 eV, or by 0.3 for an early metal's d and 0.7 for a metal's p."}, "notes": ["Our DFT code projects the states on free atoms' orbitals, made orthogonal by Löwdin's method, and our own script averages over energy, so counts and shares are approximate.", "A shell's centre is the mean energy of the middle 80% of its filled states, over all its element's atoms, and its marks are the means around their 10% and 90% points. Its count includes its share of the bonds, so a formally empty shell has one too.", "What a shell has below the lowest energy that is counted, as in the 2s bands of N, O and F, is left out, so its count can be short.", "Energies are from the valence-band top, and states are counted down to −12 eV. A shell may have gaps between its marks, so its centre is a mean and needn't be a level. Weight in a distant band can pull a mark far out, and the centre too.", "The shares of the highest filled and the lowest empty state are means over any states that are degenerate with them. Those within 0.3 eV can differ, since a flatter band nearby can outweigh that state.", "The rest of the states lies in shells that aren't named, such as most elements' outer s, or in no orbital, as between the atoms. Most metals' empty p shells aren't projected on, so their neighbours' counts and shares take in part of that weight.", "The remaining notes are on the crystal's structure and ground state.", "Without a U, the gap in r²SCAN+rVV10 of a compound with moments on an open d shell can be several times too narrow.", "r²SCAN+rVV10 can choose the wrong magnetic order, or give one to a crystal that really has none."], "values": {"filled_shells": {"Ag 4d": {"electrons_per_atom": 9.3, "centre_eV": -2.63, "lower_mark_eV": -5.2, "upper_mark_eV": -1.0}, "O 2p": {"electrons_per_atom": 3.7, "centre_eV": -4.59, "lower_mark_eV": -7.2, "upper_mark_eV": -0.1}, "F 2p": {"electrons_per_atom": 5.6, "centre_eV": -3.45, "lower_mark_eV": -5.3, "upper_mark_eV": -1.2}}, "shares_within_0.3_eV_of_the_valence_band_top_percent": {"O 2p": 62, "F 2p": 18, "Ag 4d": 18, "the rest": 1}, "shares_within_0.3_eV_of_the_conduction_band_bottom_percent": {"Ag 4d": 58, "F 2p": 39, "O 2p": 1, "the rest": 2}, "shares_of_the_highest_filled_state_percent": {"O 2p": 99, "Ag 4d": 1}, "shares_of_the_lowest_empty_state_percent": {"Ag 4d": 59, "F 2p": 38, "the rest": 2}}, "structure": {"cell": {"a": 11.912, "b": 3.811, "c": 5.795, "beta": 93.15}, "sites": [["Ag", "4c", 0.2489, 0, 0.2465], ["O", "4c", 0.0012, 0.3937, 0.3962], ["F", "4c", 0.1693, 0.5892, 0.0597], ["F", "4c", 0.1748, 0.9049, 0.5604]], "relaxed_in": "r²SCAN+rVV10", "starting_structure": "a calculated one from the Alexandria database"}, "ground_state": {"method": "r²SCAN+rVV10", "program": "our DFT code", "energy_above_hull_meV_per_atom": 79, "magnetic_order": "antiferromagnetic"}, "notes_on_the_results": {"notes": ["The remaining notes are on the crystal's structure and ground state.", "The crystal's relaxation began in space group P1 with 8 atoms in the primitive cell, and ended within 0.03 Å of the higher symmetry of space group C2."]}, "run_times": {"this_property": ["Our DFT code, r²SCAN+rVV10 single point with density of states (16 atoms, 128 k-points, 735-point k-mesh for the density of states, spin-polarised): 1.8 min on 16 vCPUs (AMD EPYC)."]}}